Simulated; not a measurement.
{"formula": "SrPdVO5", "space_group": "P-1", "property": "lattice thermal conductivity", "of": {"temperature_K": 600}, "method": {"name": "the phonons' Boltzmann equation with three-phonon, four-phonon and isotope scattering but none by spins, and wave-like tunnelling between branches, on forces from r²SCAN", "program": "The DFT code, phono3py 4.13 and FourPhonon 1.3, with our own scripts for the force constants", "known_error": "In our test of r²SCAN near 300 K on 7 crystals with such strongly damped phonons, it was typically a factor of 1.4 from the measured value, and mostly too low. None of those was a metal or a magnet, or held hydrogen."}, "notes": ["The crystal is taken as perfectly ordered, and any mixing of its elements on one kind of site, as in a solid solution, would usually lower the conductivity, and greatly if their masses differ widely.", "The conductivity is a mean over directions, for the perfect lattice as it is at 0 K, whether or not that survives to this temperature.", "The force constants were fitted to the forces in 70 randomly displaced supercells, with Born charges found by perturbation theory with PBEsol+U, on the crystal as relaxed in that, with a U of 3.5 eV on Pd and 2.4 eV on V.", "The strongest bonds set the cubic forces' share, which says little of a loosely held atom.", "The carriers' medians are weighted by the heat that each mode carries, and that of the free path needn't be the product of the other two. These medians follow whichever modes still carry the heat, so more scattering can raise them.", "Branches are counted from the lowest at each wavevector.", "The phonons' mesh has 441 wavevectors, and a listed mode's share of the heat is that of all its equivalent wavevectors together. The modes nearest Γ also stand for the longer waves that the mesh misses, so their shares, and those of the lowest frequencies, depend on the mesh.", "Tunnelling between branches is in the conductivity, and is left out of the shares of the heat and of the medians.", "An element's sites are numbered in the order in which the structure lists them.", "The heat capacity and the diffusivity too are the vibrations' alone.", "Wavevectors q are in the reciprocal axes of the conventional cell.", "The remaining notes are on the crystal's structure and ground state.", "r²SCAN can choose the wrong magnetic order, or give one to a crystal that really has none."], "caution": "Some of these results are doubtful; see the notes after them.", "structure": {"cell": {"a": 5.821, "b": 6.175, "c": 7.053, "alpha": 107.26, "beta": 97.96, "gamma": 111.49}, "sites": [["Sr", "2i", 0.3467, 0.6828, 0.2273], ["Pd", "1a", 0, 0, 0], ["Pd", "1b", 0, 0, 0.5], ["V", "2i", 0.3308, 0.661, 0.7399], ["O", "2i", 0.0578, 0.9042, 0.2374], ["O", "2i", 0.0991, 0.6717, 0.865], ["O", "2i", 0.2588, 0.3626, 0.576], ["O", "2i", 0.3739, 0.8514, 0.6096], ["O", "2i", 0.391, 0.255, 0.0688]], "relaxed_in": "r²SCAN", "starting_structure": "a calculated one from the Alexandria database"}, "values": {"conductivity_W_per_m_K": 2.3, "conductivity_by_axis_W_per_m_K": {"a": 1.9, "b": 2.0, "c": 2.9}, "principal_conductivities_W_per_m_K": [1.6, 2.5, 2.9], "isotopically_pure_conductivity_W_per_m_K": 2.4, "conductivity_in_100_nm_grains_W_per_m_K": 2.1, "conductivity_by_axis_within_one_100_nm_grain_W_per_m_K": {"a": 1.6, "b": 1.7, "c": 2.6}, "frequency_below_which_heat_is_carried_in_100_nm_grains_cm-1": {"50%": 66, "90%": 467}, "percent_of_heat_by_the_lowest_three_branches_in_100_nm_grains": 64, "lattice_thermal_diffusivity_mm2_per_s": 0.83, "isochoric_heat_capacity_MJ_per_m3_K": 2.82, "heat_carriers": {"median_free_path_nm": 9.7, "median_speed_km_per_s": 2.8, "median_lifetime_ps": 3.2, "percent_of_heat_capacity_that_carries_half_the_heat": 1.0}, "frequency_below_which_heat_is_carried_cm-1": {"50%": 57, "90%": 371}, "percent_of_heat_by_frequency_cm-1": {"0 to 100": 72, "100 to 200": 13, "200 to 300": 3, "300 to 400": 2, "400 to 500": 3, "500 to 600": 2, "over 600": 5}, "percent_of_heat_by_branch": {"1": 23, "2": 30, "3": 16, "4": 3, "5": 2, "6": 2, "7 to 48": 24}, "modes_that_carry_the_most_heat": [{"branch": 2, "at": "q = (0, 0, 1/7)", "equivalent_wavevectors": 2, "frequency_cm-1": 21, "speed_km_per_s": 4.0, "lifetime_ps": 30, "percent_of_heat": 3.9}, {"branch": 3, "at": "q = (1/9, 0, 0)", "equivalent_wavevectors": 2, "frequency_cm-1": 38, "speed_km_per_s": 5.2, "lifetime_ps": 10, "percent_of_heat": 2.1}, {"branch": 2, "at": "q = (1/9, 0, −1/7)", "equivalent_wavevectors": 2, "frequency_cm-1": 28, "speed_km_per_s": 4.0, "lifetime_ps": 14, "percent_of_heat": 1.8}, {"branch": 3, "at": "q = (0, 0, 1/7)", "equivalent_wavevectors": 2, "frequency_cm-1": 40, "speed_km_per_s": 5.5, "lifetime_ps": 6.9, "percent_of_heat": 1.7}, {"branch": 3, "at": "q = (0, 1/7, −1/7)", "equivalent_wavevectors": 2, "frequency_cm-1": 47, "speed_km_per_s": 5.0, "lifetime_ps": 7.2, "percent_of_heat": 1.6}, {"branch": 1, "at": "q = (1/9, 0, 0)", "equivalent_wavevectors": 2, "frequency_cm-1": 17, "speed_km_per_s": 2.7, "lifetime_ps": 28, "percent_of_heat": 1.6}, {"branch": 3, "at": "q = (0, 1/7, 0)", "equivalent_wavevectors": 2, "frequency_cm-1": 51, "speed_km_per_s": 5.5, "lifetime_ps": 5.4, "percent_of_heat": 1.4}, {"branch": 2, "at": "q = (1/9, −1/7, 0)", "equivalent_wavevectors": 2, "frequency_cm-1": 23, "speed_km_per_s": 3.0, "lifetime_ps": 18, "percent_of_heat": 1.4}], "heat_capacity_weighted_anharmonic_linewidth_percent_of_frequency": 5.4, "cubic_forces_at_classical_thermal_displacements_percent_of_harmonic": 22, "four_phonon_percent_of_heat_carrying_phonons_scattering": 14, "tunnelling_percent_of_conductivity": 22}, "ground_state": {"method": "r²SCAN", "program": "dft", "energy_above_hull_meV_per_atom": 78, "magnetic_order": "antiferromagnetic"}, "notes_on_the_results": {"notes": ["The direction of the lowest principal value lies 32° from a.", "The forces are those of the antiferromagnetic state that was calculated, at 0 K. Its spins then have less symmetry than the crystal, so the fit averages the force constants over their domains, and misses the harmonic forces by 0.5%. Heat that the spins carry is left out, and so is their scattering of phonons. That scattering would lower the lattice's part, above all where the spins are disordered. In our test at 300 K, MnF₂, MnO and MnTe, and NiO and Fe₂O₃ with a U, came out at 0.7 to 1.4 times their measured conductivities, but Cr₂O₃ at 3.4 times.", "The conductivity would be 15% higher without four-phonon scattering, and 1% lower in the relaxation-time approximation.", "Our own correction for the longest sound waves, which phono3py's mesh samples poorly, gives 10% of the conductivity.", "The grains' walls are taken to scatter every phonon. The conductivity in grains includes 0.51 W/(m K) of tunnelling, which was calculated again with the walls' scattering added to the modes' widths. The values by axis within one grain include tunnelling.", "Tunnelling isn't calculated again for the mean values without four-phonon scattering and with one isotope of each element, but is held at 0.51 W/(m K).", "By the fitted force constants, the lowest optical mode at Γ is 83 cm⁻¹, with 75% of its kinetic energy on Sr and 15% on O; and the lowest mode of the waves that double the cell, at q = (0, 0, 1/2), is 55 cm⁻¹, moving the atoms mostly along a, with 35% of its kinetic energy on Sr, 24% on O, 24% on Pd (24% on Pd1) and 17% on V. A mode can be low because its atoms are heavy, so these shares needn't show which atom is held most loosely.", "At 600 K its phonons are strongly damped. Heat then also shifts their frequencies, which is left out, and can change the value by a third or more.", "A separate calculation of its harmonic spectrum, by frozen waves, found no imaginary mode at its own wavevectors.", "The remaining notes are on the crystal's structure and ground state.", "The crystal's relaxation began in space group C2/c with 16 atoms in the primitive cell, and didn't keep that symmetry.", "Against the structure on which the magnetic orders were first compared, the lowest one's relaxation strains the crystal by up to 5.7% and shifts atoms by up to 0.29 Å.", "Without a U, the gap in r²SCAN of a compound with moments on an open d shell can be several times too narrow."]}, "run_times": {"this_property": ["Drawing of randomly displaced supercells: 5 s on 4 vCPUs (Intel Xeon).", "r²SCAN single point, 74 runs (spin-polarised): from 34 s (96 atoms, 6 k-points) to 3.3 min (160 atoms, 2×2×2 k-mesh) on 16 vCPUs (AMD EPYC), summing to 1.9 h.", "PBEsol+U single point, 3 runs (32 atoms, spin-polarised): from 14 s (24 k-points) to 64 s (128 k-points) on 16 vCPUs (AMD EPYC), summing to 1.7 min.", "PBEsol+U search for the lowest filling of the orbitals (32 atoms, 8 k-points, spin-polarised, light settings): 36 s on 4 vCPUs (AMD EPYC).", "PBEsol+U relaxation, 2 runs (32 atoms, spin-polarised): 93 s (105 k-points, 2 steps) and 1.7 min (60 k-points, 11 steps) on 16 vCPUs.", "PBEsol+U single point with band energies, 2 runs (32 atoms, 105 k-points, spin-polarised): 1.7 min (bands at 75 k-points) and 2.8 min (bands at 216 k-points) on 16 vCPUs (AMD EPYC).", "PBEsol+U DFPT permittivity and Born charges with their ground state (32 atoms, 105 k-points, further k-points of its own for the field's response, spin-polarised): 9.6 min on 16 vCPUs (AMD EPYC).", "phono3py and FourPhonon, phonon Boltzmann transport with three-phonon scattering and randomly sampled four-phonon processes, after a fit of force constants to given forces (16 atoms, 441 three-phonon q-points): 17 min on 16 vCPUs (AMD EPYC).", "Together these used 41 vCPU-hours."]}}